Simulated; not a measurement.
{"formula": "BaCo(PO4)F", "space_group": "P2_12_12_1", "property": "magnetic ordering temperature, exchange couplings and magnons", "method": {"name": "r²SCAN+U (U = 2.3 eV on Co) fit to collinear orders' energies, with a classical Monte Carlo", "program": "The DFT code and UppASD 6.0.2", "known_error": "On oxides and fluorides with a U it was mostly too low, and came within a quarter of the measured ordering temperature for 7 of 9 in our first test but only 1 of 11 in a second, where it gave 0.1 to 2 times the measured one, and it was far too high for a ferromagnetic iodide."}, "notes": ["These values belong to the calculated collinear order, which may well not be the real one, and another order would have others.", "The couplings are from the energies of collinear orders, with the relaxed crystal held. 14 runs were made, in cells of up to 64 atoms. The k-meshes have 12 to 27 points.", "The model leaves out anisotropy, which can hold a collinear order against a small gain.", "The Curie–Weiss temperature is much rougher than an ordering temperature, and can have the wrong sign where couplings compete.", "A coupling's neighbours are the number of such pairs that an atom of its first site has, on average.", "With the same couplings, quantum spins S would have mean-field and Curie–Weiss temperatures (S + 1)/S times as large as these classical ones.", "With a U the couplings and magnons may still be too strong. Classical spins order too low, which can hide that in the temperature.", "The remaining notes are on the crystal's structure and ground state.", "In our tests on oxides, the gap in r²SCAN with a U missed measured ones by 0.5 eV on average, and was about as often too wide as too narrow.", "r²SCAN+U can choose the wrong magnetic order, or give one to a crystal that really has none."], "caution": "Some of these results are doubtful; see the notes after them.", "structure": {"cell": {"a": 4.823, "b": 9.058, "c": 9.692}, "sites": [["Ba", "4a", 0.0166, 0.2395, 0.3101], ["Co", "4a", 0.0232, 0.4497, 0.9129], ["P", "4a", 0.0361, 0.0768, 0.9049], ["O", "4a", 0.0448, 0.7368, 0.6288], ["O", "4a", 0.0498, 0.5362, 0.4456], ["O", "4a", 0.0991, 0.4743, 0.7016], ["O", "4a", 0.1448, 0.9413, 0.3947], ["F", "4a", 0.0192, 0.1716, 0.5754]], "relaxed_in": "r²SCAN+U (U = 2.3 eV on Co)", "starting_structure": "a measured one from the Crystallography Open Database"}, "values": {"neel_temperature_K": null, "mean_field_temperature_K": null, "curie_weiss_temperature_K": -14, "model_keeps_the_order": false, "magnon_bandwidth_meV": null, "mean_spins_with_what_they_induce_μB": {"Co": 3.0}, "chief_couplings": [{"pair": "Co–Co", "distance_Å": 4.66, "neighbours": 2, "spins": "half opposed", "J_meV": 0.1}, {"pair": "Co–Co", "distance_Å": 4.82, "neighbours": 2, "spins": "opposed", "J_meV": -1.8}, {"pair": "Co–Co", "distance_Å": 5.39, "neighbours": 2, "spins": "half opposed", "J_meV": 0.05}, {"pair": "Co–Co", "distance_Å": 5.53, "neighbours": 2, "spins": "opposed", "J_meV": -0.16}, {"pair": "Co–Co", "distance_Å": 5.59, "neighbours": 2, "spins": "half opposed", "J_meV": -0.04}, {"pair": "Co–Co", "distance_Å": 6.19, "neighbours": 2, "spins": "half opposed", "J_meV": 0.0}]}, "ground_state": {"method": "r²SCAN+U", "program": "dft", "energy_above_hull_meV_per_atom": 0, "magnetic_order": "antiferromagnetic"}, "notes_on_the_results": {"notes": ["They are fitted to E = −Σ J e·e over pairs of unit vectors, so a positive J favours parallel spins. There are 7 couplings, out to 7.2 Å, which take in those of longer bonds. Of the couplings, 1 is too small to tell from none, and taken as none. The fit misses the energies by 0.00 meV per spin, where those energies span 4.1 meV per spin.", "All of one atom's couplings add up to: Co +3.93 meV. In such a sum each counts as positive where it favours this order. In the model, parallel spins lie 3.8 meV per spin above this order, with the structure held.", "Cooled in UppASD, the model ends in a spiral or canted state, 0.02 meV per spin below this order. That gain is 1.2% of the cooled state's energy. In that state the Co–Co pairs at 4.66 Å that are opposed in this order have a mean cosine of 0.00, and the Co–Co pairs at 4.66 Å that are parallel in this order have a mean cosine of 0.00.", "In a classical Monte Carlo (UppASD) the cooled state orders at 4.8 K, against 15 K in mean field. Since that state isn't the collinear order that was calculated, neither of its temperatures is given as a value."]}, "run_times": {"this_property": ["r²SCAN+U single point, 13 runs (spin-polarised): from 27 s (32 atoms, 24 k-points) to 75 s (64 atoms, 3×3×3 k-mesh) on 16 vCPUs (AMD EPYC), summing to 9.8 min.", "r²SCAN+U single point (32 atoms, 24 k-points, spin-polarised): 54 s on 4 vCPUs (AMD EPYC).", "UppASD, classical Heisenberg Monte Carlo temperature scan with the model's ground state (8 spins and 48 couplings per cell, supercells of some thousands of spins): 66 s on 16 vCPUs (AMD EPYC).", "Together these used 3.0 vCPU-hours."]}}